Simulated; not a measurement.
{"formula": "Ca2AlF8", "space_group": "C2/m", "property": "orbital make-up of the electronic states", "method": {"name": "r²SCAN, with Löwdin's projections of the states", "program": "our DFT code", "known_error": "In our tests on 61 crystals, our DFT code and VASP agreed within 0.05 eV on a centre and 1 point on a share nine times in ten, but another choice of orbitals often changes a share by 10 to 60% of itself, and typically moves a centre by 0.1 eV, or by 0.3 for an early metal's d and 0.7 for a metal's p."}, "notes": ["Our DFT code projects the states on free atoms' orbitals, made orthogonal by Löwdin's method, and our own script averages over energy, so counts and shares are approximate.", "A shell's centre is the mean energy of the middle 80% of its filled states, over all its element's atoms, and its marks are the means around their 10% and 90% points. Its count includes its share of the bonds, so a formally empty shell has one too.", "What a shell has below the lowest energy that is counted, as in the 2s bands of N, O and F, is left out, so its count can be short.", "Energies are from the valence-band top, and states are counted down to −12 eV. A shell may have gaps between its marks, so its centre is a mean and needn't be a level. Weight in a distant band can pull a mark far out, and the centre too.", "The shares of the highest filled and the lowest empty state are means over any states that are degenerate with them. Those within 0.3 eV can differ, since a flatter band nearby can outweigh that state.", "The rest of the states lies in shells that aren't named, such as most elements' outer s, or in no orbital, as between the atoms. Most metals' empty p shells aren't projected on, so their neighbours' counts and shares take in part of that weight.", "The empty d shell of Ca is projected on for the shares, and not for the counts.", "The d shell of Ca is wide enough to take in part of the neighbours' states, so its weight in the filled states can be too high.", "The remaining notes are on the crystal's structure and ground state.", "Where the moments lie on non-metals, the gap in r²SCAN can be far narrower than a hybrid functional's.", "r²SCAN can choose the wrong magnetic order, or give one to a crystal that really has none."], "caution": "The crystal's structure or ground state is in some doubt; see the notes after the results.", "values": {"filled_shells": {"Al 3p": {"electrons_per_atom": 0.4, "centre_eV": -3.42, "lower_mark_eV": -4.6, "upper_mark_eV": -1.9}, "F 2p": {"electrons_per_atom": 5.7, "centre_eV": -1.79, "lower_mark_eV": -4.0, "upper_mark_eV": -0.3}}, "shares_within_0.3_eV_of_the_valence_band_top_percent": {"F 2p": 98, "Ca 3d": 2, "the rest": 1}, "shares_within_0.3_eV_of_the_conduction_band_bottom_percent": {"F 2p": 98, "the rest": 1}, "shares_of_the_highest_filled_state_percent": {"F 2p": 99}, "shares_of_the_lowest_empty_state_percent": {"F 2p": 97, "Ca 3d": 1, "the rest": 2}, "other_spins_edge_below_the_valence_band_top_eV": 0.05, "other_spins_edge_above_the_conduction_band_bottom_eV": 7.99, "top_and_bottom_have_opposite_spins": false}, "structure": {"cell": {"a": 9.584, "b": 7.031, "c": 4.5, "beta": 114.14}, "sites": [["Ca", "4i", 0.3396, 0, 0.6265], ["Al", "2a", 0, 0, 0], ["F", "4i", 0.0946, 0, 0.7158], ["F", "4i", 0.4028, 0, 0.1799], ["F", "8j", 0.133, 0.1766, 0.2366]], "relaxed_in": "r²SCAN", "starting_structure": "a calculated one from the Alexandria database"}, "ground_state": {"method": "r²SCAN", "program": "our DFT code", "energy_above_hull_meV_per_atom": 61, "magnetic_order": "ferromagnetic", "kind_of_order_is_decided_in_this_method": false}, "notes_on_the_results": {"notes": ["The remaining notes are on the crystal's structure and ground state.", "The magnetic order is undecided, since the lowest states are too close to rank with confidence."]}, "run_times": {"this_property": ["Our DFT code, r²SCAN single point with density of states, 2 runs (11 atoms, 252 k-points, 1,400-point k-mesh for the density of states, spin-polarised): 29 to 33 s each on 16 vCPUs (AMD EPYC).", "Of these, the runs added for the analysis of the shells (methods run: r²SCAN) used 7.7 vCPU-minutes.", "Of these, the runs added for the analysis of the band edges (methods run: r²SCAN) used 8.8 vCPU-minutes.", "A calculation may also rest on runs that weren't added for it."]}}